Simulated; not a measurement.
{"formula": "Sc3Mg2In", "space_group": "P4/mmm", "property": "magnetic ground state among collinear orders", "method": {"name": "r²SCAN", "program": "dft", "known_error": "On metals with no moment on V to Ni or in an f shell in our tests, it told rightly whether a magnet has a net moment or is an antiferromagnet in 4 of 7, gave moments to 7 of 18 that have no magnetic order, and made weak magnets' moments several times too large. Its competing phases and elements may have used any of our builds. Put on one zero, their energies agreed within 0.13 meV per atom in nine of ten, but about one magnetic run in fifty ended in another state."}, "notes": ["The moments are spins alone, and a site's is that within a sphere whose radius is about 0.4 of its atom's shortest bond.", "A label such as Sc1 counts that element's sites, in the structure's order."], "caution": "Some of these results are doubtful; see the notes after them.", "structure": {"cell": {"a": 3.616, "c": 10.489}, "sites": [["Sc", "1a", 0, 0, 0], ["Sc", "2g", 0, 0, 0.3353], ["Mg", "2h", 0.5, 0.5, 0.1664], ["In", "1d", 0.5, 0.5, 0.5]], "relaxed_in": "r²SCAN", "starting_structure": "a calculated one from the Alexandria database"}, "values": {"magnetic_order": "antiferromagnetic", "kind_of_order_is_decided_in_this_method": false, "net_moment_μB_per_formula_unit": 0.0, "site_moments_μB": {"Sc1": [0.17, -0.17], "Sc2": [0.19, -0.19]}, "list_of_orders": [{"order": "the ground state's order (spins opposed in none of the Sc2–Sc2 pairs at 3.52 Å, none of the Sc1–Sc2 pairs at 3.55 Å, half of the Sc1–Sc1 pairs at 3.59 Å and half of the Sc2–Sc2 pairs at 3.59 Å)", "energy_meV_per_magnetic_atom": -0.4}, {"order": "spins opposed in none of the Sc2–Sc2 pairs at 3.52 Å, all of the Sc1–Sc2 pairs at 3.55 Å, none of the Sc1–Sc1 pairs at 3.59 Å and none of the Sc2–Sc2 pairs at 3.59 Å", "energy_meV_per_magnetic_atom": 0}, {"order": "spins opposed in all of the Sc2–Sc2 pairs at 3.52 Å, all of the Sc1–Sc2 pairs at 3.55 Å, none of the Sc1–Sc1 pairs at 3.59 Å and none of the Sc2–Sc2 pairs at 3.59 Å (0.2 μB on only 1/3 of the Sc)", "energy_meV_per_magnetic_atom": 0.3}]}, "ground_state": {"method": "r²SCAN", "program": "dft", "energy_above_hull_meV_per_atom": 32}, "notes_on_the_results": {"notes": ["By their coarse meshes of k-points, the list's energies can be several meV off.", "Another structure of this formula, one built by analogy with a form of Sc₃Cd₂In, in space group P-3m1, lies 26 meV per atom below the crystal.", "The magnetic order is undecided, since the lowest states are too close to rank with confidence. One of them has a net moment of 0.6 μB per formula unit, and the values are for another. Spins are parallel out to 3.52 Å, and opposed in half of the Sc1–Sc1 pairs at 3.62 Å and in half of the Sc2–Sc2 pairs at 3.62 Å. The spins form alternating (100) layers, 3.6 Å apart. DFT often gives a metal weak moments that the real one lacks, so this one's may not be real.", "This is the lowest state found from 14 collinear starts. The list's distances and energies, per Sc, are from rougher runs with fewer k-points, on the structure relaxed from parallel spins. With the two compared states relaxed and with the full k-points, this state lies 0.9 meV per Sc below the state whose large Sc spins are parallel. The list leaves out further states, from +1.6 up.", "In its magnetic order, a distortion strains the crystal by up to 1.2%, which is averaged out in the structure that is given."]}}